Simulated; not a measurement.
{"series": "The residual resistivity of amorphous Rh–O", "what_changes": "the share of O", "about": "These values are gathered from the members' own records, and the series may have further members that aren't given here. A pair of members is compared in the methods that have both. The methods disagree on it if two put it in opposite orders, each by more than any stated margin, and it's otherwise too close to tell if one is within that margin. Signs are counted likewise. A percentage is null where the mean size is within the margin. Agreement between methods doesn't show that they're right.", "quantities": [{"quantity": "the residual resistivity, in µΩ·cm", "methods_and_checks": ["The Kubo–Greenwood formula on plane-wave DFT in VASP, with our own extrapolation from an added scattering rate η to none, in three glasses of about 140 atoms that a learned potential quenched, with their atoms at rest after relaxations by a learned potential and then PBEsol. The cells' scatter leaves a value unsure by several per cent or more, in all the methods alike, so close members' order is unsure. We haven't tested the size of the glass's cell, or the speed of its quench. This method missed its lab check on glasses. r²SCAN (or PBEsol, for one with moments) was off by a factor of 1.5 on average, where our limit for passing is 1.35, against the measured resistivities of 14 amorphous alloys of transition metals with Si, Al or N. It was too low for 12 of them, and sevenfold too low for the richest in Si. It also put two of Ti with Si in the wrong order, among three pairs that differ only in composition. All were of two elements, only one had N, and none had Cu, Ru, Rh, Ir, B, C, O or two transition metals."], "members": [{"member": "20.0 at.% O", "r²SCAN": 98.5, "PBEsol": 93.1, "LDA": 92.7}, {"member": "35.0 at.% O", "r²SCAN": 156.0, "PBEsol": 142.0, "LDA": 141.0}], "agreement": {"margin": 10.0, "all methods": {"on_each_member's_sign": {"agree": 2, "disagree": 0}, "on_each_pair's_order": {"agree": 1, "disagree": 0}}, "PBEsol against r²SCAN": {"on_each_member's_sign": {"agree": 2, "disagree": 0}, "on_each_pair's_order": {"agree": 1, "disagree": 0}, "mean_difference": -9.7, "mean_absolute_difference_as_percent_of_the_mean_size": 7.6, "mean_absolute_difference_in_changes_between_members_as_percent_of_their_mean_size": 15.0}, "LDA against r²SCAN": {"on_each_member's_sign": {"agree": 2, "disagree": 0}, "on_each_pair's_order": {"agree": 1, "disagree": 0}, "mean_difference": -10.4, "mean_absolute_difference_as_percent_of_the_mean_size": 8.2, "mean_absolute_difference_in_changes_between_members_as_percent_of_their_mean_size": 16.0}}}]}